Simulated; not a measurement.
{"formula": "C11H12O2S2", "space_group": "P2_1", "property": "refractive index and optical absorption", "method": {"name": "r²SCAN+rVV10 by independent particles, moved to HSE06's gap, without excitons, local fields, phonons or spin–orbit coupling", "program": "dft", "known_error": "In our tests on three crystals of molecules or rare-gas atoms the refractive index was 6 to 9% too high, partly because their relaxed cells are denser than the measured ones."}, "notes": ["Local fields, which are strong in a molecule or a molecular ion, would lower the index most along its bonds, and can halve the birefringence, though they hardly changed a carbonate's.", "The onsets rest on HSE06's gap, which is too narrow in such crystals, and leave out excitons, which lower a real edge and so take back much of that error, or reverse it. In our two tests, that gap lay 0.3 and 0.4 eV above the measured edge of absorption.", "Coordinates of k are in the reciprocal axes of the conventional cell.", "The remaining notes are on the crystal's structure and ground state.", "In a crystal of molecules, the gap in r²SCAN+rVV10 was typically 35 to 45% narrower than by G₀W₀ in our tests."], "values": {"refractive_index_at_long_wavelengths": 1.84, "electronic_permittivity": 3.39, "refractive_index_at_589_nm": 1.91, "refractive_index_at_589_nm_by_polarisation": {"at 35° from c": 1.66, "along b": 1.89, "at 46° from a": 2.14}, "birefringence_at_long_wavelengths": 0.385, "birefringence_at_589_nm": 0.477, "abbe_number": 15, "onset_of_direct_absorption_at_1_per_μm_eV": 3.72, "onset_above_band_gap_eV": 0.0, "onset_of_direct_absorption_at_10_per_μm_eV": 3.83, "direct_absorption_at_589_nm_per_μm": 0, "efficiency_of_an_ideal_solar_cell_0.5_μm_thick_by_direct_absorption_percent": 0.5}, "structure": {"cell": {"a": 8.273, "b": 6.701, "c": 9.755, "beta": 101.13}, "sites": [["C", "2a", 0.0033, 0, 0.2587], ["C", "2a", 0.0793, 0.3358, 0.3737], ["C", "2a", 0.1086, 0.132, 0.3549], ["C", "2a", 0.1459, 0.5215, 0.8226], ["C", "2a", 0.1869, 0.4448, 0.4724], ["C", "2a", 0.2365, 0.4068, 0.0883], ["C", "2a", 0.2498, 0.0452, 0.4357], ["C", "2a", 0.2803, 0.7718, 0.0257], ["C", "2a", 0.3251, 0.3557, 0.554], ["C", "2a", 0.3564, 0.155, 0.5345], ["C", "2a", 0.3417, 0.5938, 0.1172], ["H", "2a", 0.0254, 0.9102, 0.6897], ["H", "2a", 0.0534, 0.8501, 0.2531], ["H", "2a", 0.1078, 0.4362, 0.0926], ["H", "2a", 0.1611, 0.6012, 0.4875], ["H", "2a", 0.1532, 0.8113, 0.0294], ["H", "2a", 0.275, 0.8886, 0.4206], ["H", "2a", 0.2865, 0.2874, 0.16], ["H", "2a", 0.3594, 0.902, 0.0545], ["H", "2a", 0.3419, 0.6378, 0.2255], ["H", "2a", 0.4064, 0.4427, 0.6324], ["H", "2a", 0.4632, 0.0824, 0.5961], ["H", "2a", 0.4697, 0.5618, 0.1116], ["O", "2a", 0.0998, 0.1485, 0.8939], ["O", "2a", 0.4506, 0.6417, 0.838], ["S", "2a", 0.2339, 0.3023, 0.9161], ["S", "2a", 0.2841, 0.7287, 0.8421]], "relaxed_in": "r²SCAN+rVV10", "starting_structure": "a measured one from the Crystallography Open Database"}, "ground_state": {"method": "r²SCAN+rVV10", "program": "dft", "energy_above_hull_meV_per_atom": 233, "magnetic_order": "none"}, "notes_on_the_results": {"notes": ["Every transition is moved up by 0.80 eV, which makes the least direct gap 3.72 eV, as in HSE06. That is also its band gap, to within 0.02 eV.", "The transition across r²SCAN+rVV10's least direct gap, at a point near k = (0, 0.28, 0), is weak: its Kane energy 2|p|²/m is 0.11 eV, as a mean over polarisations. That is summed over the 2 transitions within about 0.03 eV of the lowest. The first transition at that point whose mean Kane energy is 1 eV or more lies 0.32 eV higher.", "Some polarisation reaches 1 per μm at 3.72 eV, and at 3.96 eV all of them do, a spread of 0.24 eV. The first polarisation lies along b and the last at 36° from c, 90° apart.", "Up to 11 eV, the mean ε₂, smoothed by 0.1 eV, has peaks of 6.7 at 4.1 eV, 2.1 at 4.9 eV, 3.1 at 6.3 eV and 2.0 at 7.1 eV.", "The remaining notes are on the crystal's structure and ground state.", "Its volume ends 7% smaller than in the measured structure from which it began. The calculation leaves out thermal and zero-point expansion."]}, "run_times": {"this_property": ["HSE06 single point with band energies (54 atoms, 18 k-points, bands at 7 k-points): 48 s on 16 vCPUs (AMD EPYC).", "r²SCAN+rVV10 single point with independent-particle optics (54 atoms, 36 k-points, 18-point k-mesh for the optics, 210 bands, k·p interpolation between the k-points): 39 s on 16 vCPUs (AMD EPYC).", "r²SCAN+rVV10 single point with independent-particle optics (54 atoms, 36 k-points, 1 k-point for the optics, 76 empty bands): 53 s on 16 vCPUs (AMD EPYC).", "Together these used 37 vCPU-minutes."]}}